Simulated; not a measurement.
{"material": "amorphous Ca₀.₈Al₀.₂O₁.₁ on GaN", "family": "amorphous insulators on GaN and silicon carbide", "design": {"channel": "GaN", "host": "Ca", "guest": "Al", "share": 0.2, "nitrogen": 0}, "what": "one periodic stack of amorphous Ca₀.₈Al₀.₂O₁.₁ and GaN(0001), with two interfaces", "formula": "Al12Ca48Ga120H18N120O75", "method": "Quenched from the melt with the learned potential PET-MAD, and partly relaxed in r²SCAN with the channel's inner planes held. The barriers use this stack's line-up, HSE06 edges for the channel, and dielectric-dependent PBE0 edges for the vibrating glass. The channel is two mirrored halves, whose backs are capped with hydrogen and face each other across a gap.", "check_against_measurements": {"summary": "Barriers for holes were compared with 18 photoemission values from three groups, mostly of simple oxides on GaN. A change of insulator within one group's values was 0.63 eV off, against 1.03 eV for predicting no change, but among the metal oxides alone it was hardly better than predicting no change. Barriers for electrons failed the same check (1.6 eV off, no better than no change), and oxynitrides, the interface's own dipole and the other properties are unchecked.", "properties": {"barrier for holes": {"bar": "missed, with an error in a change of 0.63 eV, where 0.5 was allowed and predicting no change gives 1.03", "least_change_taken_as_resolved": "0.65 eV"}}, "failed": {"barrier for electrons": "an error in a change of 1.63 eV, against a bar of 0.50 and 1.60 for predicting no change"}}, "known_limit": "Against 12 measured cases on GaN and SiC, ten of this method's conduction edges were within about 0.8 eV, as often high as low. MgO's was about 3 eV too low, and that of an oxide of Al and Ti 1.5 eV too high. So a change in the barrier for electrons between insulators was no better than predicting none.", "caveats": ["By our own rule, a cell is partly crystallised if its cations' strongest Bragg peak is over half a perfect crystal's. Glassy ones have 0.15 to 0.4 of it, and some lie between.", "The hybrid's gaps of these glasses can miss those of real films by about 2 eV either way. Silica's is 9.9 eV against a measured 8.9 (Afanas'ev and Stesmans, 2000), and MgO's barriers on GaN are 2.3 eV for holes and 0.1 for electrons, against a measured 1.2 and 2.8 (Supardan and colleagues, 2019)."], "quench_ps": 13.8, "partly_crystallised": false, "strongest_bragg_peak_of_the_cations": 0.226, "barriers_ev": {"electrons": 1.479, "holes": 0.845}, "r2scan_gap_at_one_k_point_ev": 0.623, "largest_force_left_ev_angstrom": 0.113, "structure_from_learned_potential": {"lattice_angstrom": [[9.567, 5.524, 0.0], [-9.567, 5.524, 0.0], [0.0, 0.0, 53.425]], "sites_fractional": [["Ga", 0.0048, 0.5016, 0.5271], ["Ga", 0.1691, 0.8336, 0.5259], ["Ga", 0.0004, 0.9961, 0.525], ["Ga", 0.1738, 0.3341, 0.5236], ["Ga", 0.3305, 0.6647, 0.5272], ["Ga", 0.338, 0.1641, 0.5244], ["Ga", 0.5011, 0.5093, 0.5288], ["Ga", 0.6626, 0.8268, 0.515], ["Ga", 0.5142, 0.0015, 0.5262], ["Ga", 0.6622, 0.3377, 0.5291], ["Ga", 0.8353, 0.6742, 0.5268], ["Ga", 0.8391, 0.1815, 0.5269], ["N", 0.1667, 0.6676, 0.5135], ["N", 0.3414, 0.9978, 0.514], ["N", 0.1671, 0.1612, 0.5126], ["N", 0.3377, 0.5041, 0.5133], ["N", 0.4966, 0.8294, 0.512], ["N", 0.4991, 0.3392, 0.5147], ["N", 0.6672, 0.6622, 0.5122], ["N", 0.832, 0.001, 0.5146], ["N", 0.6716, 0.1766, 0.514], ["N", 0.834, 0.5034, 0.5159], ["N", 0.0034, 0.8342, 0.5128], ["N", 0.0063, 0.3366, 0.513], ["Ga", 0.1662, 0.6663, 0.4772], ["Ga", 0.334, 0.9992, 0.4771], ["Ga", 0.1673, 0.1662, 0.4763], ["Ga", 0.335, 0.5014, 0.4771], ["Ga", 0.4955, 0.8327, 0.4755], ["Ga", 0.5006, 0.3348, 0.4777], ["Ga", 0.6665, 0.6618, 0.4756], ["Ga", 0.8366, 0.004, 0.4762], ["Ga", 0.6673, 0.1689, 0.4775], ["Ga", 0.8334, 0.4997, 0.4782], ["Ga", 0.0006, 0.8329, 0.4766], ["Ga", 0.001, 0.3346, 0.4768], ["N", 0.0, 0.5, 0.4646], ["N", 0.1667, 0.8333, 0.4646], ["N", 0.0, 0.0, 0.4646], ["N", 0.1667, 0.3333, 0.4646], ["N", 0.3333, 0.6667, 0.4646], ["N", 0.3333, 0.1667, 0.4646], ["N", 0.5, 0.5, 0.4646], ["N", 0.6667, 0.8333, 0.4646], ["N", 0.5, 0.0, 0.4646], ["N", 0.6667, 0.3333, 0.4646], ["N", 0.8333, 0.6667, 0.4646], ["N", 0.8333, 0.1667, 0.4646], ["Ga", 0.0, 0.5, 0.428], ["Ga", 0.1667, 0.8333, 0.428], ["Ga", 0.0, 0.0, 0.428], ["Ga", 0.1667, 0.3333, 0.428], ["Ga", 0.3333, 0.6667, 0.428], ["Ga", 0.3333, 0.1667, 0.428], ["Ga", 0.5, 0.5, 0.428], ["Ga", 0.6667, 0.8333, 0.428], ["Ga", 0.5, 0.0, 0.428], ["Ga", 0.6667, 0.3333, 0.428], ["Ga", 0.8333, 0.6667, 0.428], ["Ga", 0.8333, 0.1667, 0.428], ["N", 0.1667, 0.6667, 0.416], ["N", 0.3333, 1.0, 0.416], ["N", 0.1667, 0.1667, 0.416], ["N", 0.3333, 0.5, 0.416], ["N", 0.5, 0.8333, 0.416], ["N", 0.5, 0.3333, 0.416], ["N", 0.6667, 0.6667, 0.416], ["N", 0.8333, 1.0, 0.416], ["N", 0.6667, 0.1667, 0.416], ["N", 0.8333, 0.5, 0.416], ["N", 0.0, 0.8333, 0.416], ["N", 1.0, 0.3333, 0.416], ["Ga", 0.1667, 0.6667, 0.3793], ["Ga", 0.3333, 1.0, 0.3793], ["Ga", 0.1667, 0.1667, 0.3793], ["Ga", 0.3333, 0.5, 0.3793], ["Ga", 0.5, 0.8333, 0.3793], ["Ga", 0.5, 0.3333, 0.3793], ["Ga", 0.6667, 0.6667, 0.3793], ["Ga", 0.8333, 1.0, 0.3793], ["Ga", 0.6667, 0.1667, 0.3793], ["Ga", 0.8333, 0.5, 0.3793], ["Ga", 0.0, 0.8333, 0.3793], ["Ga", 1.0, 0.3333, 0.3793], ["N", 0.0, 0.5, 0.3674], ["N", 0.1667, 0.8333, 0.3674], ["N", 0.0, 0.0, 0.3674], ["N", 0.1667, 0.3333, 0.3674], ["N", 0.3333, 0.6667, 0.3674], ["N", 0.3333, 0.1667, 0.3674], ["N", 0.5, 0.5, 0.3674], ["N", 0.6667, 0.8333, 0.3674], ["N", 0.5, 0.0, 0.3674], ["N", 0.6667, 0.3333, 0.3674], ["N", 0.8333, 0.6667, 0.3674], ["N", 0.8333, 0.1667, 0.3674], ["Ga", 0.0, 0.5, 0.3307], ["Ga", 0.1667, 0.8333, 0.3307], ["Ga", 0.0, 0.0, 0.3307], ["Ga", 0.1667, 0.3333, 0.3307], ["Ga", 0.3333, 0.6667, 0.3307], ["Ga", 0.3333, 0.1667, 0.3307], ["Ga", 0.5, 0.5, 0.3307], ["Ga", 0.6667, 0.8333, 0.3307], ["Ga", 0.5, 0.0, 0.3307], ["Ga", 0.6667, 0.3333, 0.3307], ["Ga", 0.8333, 0.6667, 0.3307], ["Ga", 0.8333, 0.1667, 0.3307], ["N", 0.1667, 0.6667, 0.3187], ["N", 0.3333, 1.0, 0.3187], ["N", 0.1667, 0.1667, 0.3187], ["N", 0.3333, 0.5, 0.3187], ["N", 0.5, 0.8333, 0.3187], ["N", 0.5, 0.3333, 0.3187], ["N", 0.6667, 0.6667, 0.3187], ["N", 0.8333, 1.0, 0.3187], ["N", 0.6667, 0.1667, 0.3187], ["N", 0.8333, 0.5, 0.3187], ["N", 0.0, 0.8333, 0.3187], ["N", 1.0, 0.3333, 0.3187], ["H", 0.3333, 1.0, 0.2997], ["H", 0.1667, 0.1667, 0.2997], ["H", 0.3333, 0.5, 0.2997], ["H", 0.5, 0.8333, 0.2997], ["H", 0.6667, 0.6667, 0.2997], ["H", 0.6667, 0.1667, 0.2997], ["H", 0.8333, 0.5, 0.2997], ["H", 0.0, 0.8333, 0.2997], ["H", 1.0, 0.3333, 0.2997], ["Ga", 0.0033, 0.4993, 0.0007], ["Ga", 0.1666, 0.8345, 0.0073], ["Ga", 0.0003, 0.002, 0.9997], ["Ga", 0.1659, 0.3344, 0.0016], ["Ga", 0.3378, 0.6685, 0.0003], ["Ga", 0.334, 0.1665, 0.9982], ["Ga", 0.5005, 0.4986, 0.9988], ["Ga", 0.6687, 0.834, 0.9978], ["Ga", 0.5051, 0.0019, 0.9992], ["Ga", 0.6659, 0.332, 0.0004], ["Ga", 0.8353, 0.6657, 0.9977], ["Ga", 0.8381, 0.1747, 0.0017], ["N", 0.1703, 0.6688, 0.0124], ["N", 0.3362, 0.0014, 0.0118], ["N", 0.1698, 0.1677, 0.0114], ["N", 0.3345, 0.5008, 0.0125], ["N", 0.5032, 0.8355, 0.0114], ["N", 0.4982, 0.3315, 0.0117], ["N", 0.669, 0.6668, 0.0106], ["N", 0.8334, 0.0019, 0.0116], ["N", 0.6669, 0.1672, 0.0127], ["N", 0.8346, 0.5, 0.0114], ["N", 0.9983, 0.8329, 0.0123], ["N", 0.0044, 0.3368, 0.014], ["Ga", 0.1673, 0.6649, 0.0495], ["Ga", 0.3362, 0.0027, 0.0491], ["Ga", 0.1675, 0.1668, 0.0483], ["Ga", 0.334, 0.4999, 0.0486], ["Ga", 0.5013, 0.834, 0.0481], ["Ga", 0.4997, 0.3335, 0.0482], ["Ga", 0.6667, 0.6667, 0.0475], ["Ga", 0.8326, 0.9998, 0.0482], ["Ga", 0.6668, 0.167, 0.0488], ["Ga", 0.8331, 0.5002, 0.0481], ["Ga", 0.9972, 0.8328, 0.0492], ["Ga", 0.0006, 0.3335, 0.0496], ["N", 0.0, 0.5, 0.0606], ["N", 0.1667, 0.8333, 0.0606], ["N", 0.0, 0.0, 0.0606], ["N", 0.1667, 0.3333, 0.0606], ["N", 0.3333, 0.6667, 0.0606], ["N", 0.3333, 0.1667, 0.0606], ["N", 0.5, 0.5, 0.0606], ["N", 0.6667, 0.8333, 0.0606], ["N", 0.5, 0.0, 0.0606], ["N", 0.6667, 0.3333, 0.0606], ["N", 0.8333, 0.6667, 0.0606], ["N", 0.8333, 0.1667, 0.0606], ["Ga", 0.0, 0.5, 0.0972], ["Ga", 0.1667, 0.8333, 0.0972], ["Ga", 0.0, 0.0, 0.0972], ["Ga", 0.1667, 0.3333, 0.0972], ["Ga", 0.3333, 0.6667, 0.0972], ["Ga", 0.3333, 0.1667, 0.0972], ["Ga", 0.5, 0.5, 0.0972], ["Ga", 0.6667, 0.8333, 0.0972], ["Ga", 0.5, 0.0, 0.0972], ["Ga", 0.6667, 0.3333, 0.0972], ["Ga", 0.8333, 0.6667, 0.0972], ["Ga", 0.8333, 0.1667, 0.0972], ["N", 0.1667, 0.6667, 0.1092], ["N", 0.3333, 1.0, 0.1092], ["N", 0.1667, 0.1667, 0.1092], ["N", 0.3333, 0.5, 0.1092], ["N", 0.5, 0.8333, 0.1092], ["N", 0.5, 0.3333, 0.1092], ["N", 0.6667, 0.6667, 0.1092], ["N", 0.8333, 1.0, 0.1092], ["N", 0.6667, 0.1667, 0.1092], ["N", 0.8333, 0.5, 0.1092], ["N", 0.0, 0.8333, 0.1092], ["N", 1.0, 0.3333, 0.1092], ["Ga", 0.1667, 0.6667, 0.1458], ["Ga", 0.3333, 1.0, 0.1458], ["Ga", 0.1667, 0.1667, 0.1458], ["Ga", 0.3333, 0.5, 0.1458], ["Ga", 0.5, 0.8333, 0.1458], ["Ga", 0.5, 0.3333, 0.1458], ["Ga", 0.6667, 0.6667, 0.1458], ["Ga", 0.8333, 1.0, 0.1458], ["Ga", 0.6667, 0.1667, 0.1458], ["Ga", 0.8333, 0.5, 0.1458], ["Ga", 0.0, 0.8333, 0.1458], ["Ga", 1.0, 0.3333, 0.1458], ["N", 0.0, 0.5, 0.1578], ["N", 0.1667, 0.8333, 0.1578], ["N", 0.0, 0.0, 0.1578], ["N", 0.1667, 0.3333, 0.1578], ["N", 0.3333, 0.6667, 0.1578], ["N", 0.3333, 0.1667, 0.1578], ["N", 0.5, 0.5, 0.1578], ["N", 0.6667, 0.8333, 0.1578], ["N", 0.5, 0.0, 0.1578], ["N", 0.6667, 0.3333, 0.1578], ["N", 0.8333, 0.6667, 0.1578], ["N", 0.8333, 0.1667, 0.1578], ["Ga", 0.0, 0.5, 0.1945], ["Ga", 0.1667, 0.8333, 0.1945], ["Ga", 0.0, 0.0, 0.1945], ["Ga", 0.1667, 0.3333, 0.1945], ["Ga", 0.3333, 0.6667, 0.1945], ["Ga", 0.3333, 0.1667, 0.1945], ["Ga", 0.5, 0.5, 0.1945], ["Ga", 0.6667, 0.8333, 0.1945], ["Ga", 0.5, 0.0, 0.1945], ["Ga", 0.6667, 0.3333, 0.1945], ["Ga", 0.8333, 0.6667, 0.1945], ["Ga", 0.8333, 0.1667, 0.1945], ["N", 0.1667, 0.6667, 0.2064], ["N", 0.3333, 1.0, 0.2064], ["N", 0.1667, 0.1667, 0.2064], ["N", 0.3333, 0.5, 0.2064], ["N", 0.5, 0.8333, 0.2064], ["N", 0.5, 0.3333, 0.2064], ["N", 0.6667, 0.6667, 0.2064], ["N", 0.8333, 1.0, 0.2064], ["N", 0.6667, 0.1667, 0.2064], ["N", 0.8333, 0.5, 0.2064], ["N", 0.0, 0.8333, 0.2064], ["N", 1.0, 0.3333, 0.2064], ["H", 0.3333, 1.0, 0.2255], ["H", 0.1667, 0.1667, 0.2255], ["H", 0.3333, 0.5, 0.2255], ["H", 0.5, 0.8333, 0.2255], ["H", 0.6667, 0.6667, 0.2255], ["H", 0.6667, 0.1667, 0.2255], ["H", 0.8333, 0.5, 0.2255], ["H", 0.0, 0.8333, 0.2255], ["H", 1.0, 0.3333, 0.2255], ["O", 0.7212, 0.101, 0.7061], ["O", 0.2971, 0.5118, 0.9238], ["O", 0.942, 0.3804, 0.7162], ["O", 0.3266, 0.1413, 0.8377], ["O", 0.8122, 0.9589, 0.6597], ["O", 0.1533, 0.8341, 0.5608], ["O", 0.4923, 0.1403, 0.9202], ["Al", 0.0026, 0.8208, 0.5762], ["Ca", 0.8544, 0.8401, 0.9431], ["O", 0.7718, 0.6916, 0.6431], ["Ca", 0.9062, 0.3364, 0.7945], ["O", 0.2777, 0.3554, 0.7344], ["Al", 0.9984, 0.3343, 0.9487], ["O", 0.5795, 0.3109, 0.6811], ["O", 0.6862, 0.2793, 0.7386], ["O", 0.0155, 0.003, 0.5609], ["Al", 0.7836, 0.1386, 0.8391], ["Ca", 0.2319, 0.3395, 0.6374], ["Ca", 0.5014, 0.7488, 0.9307], ["Ca", 0.1341, 0.3662, 0.704], ["Ca", 0.2604, 0.1322, 0.8768], ["Al", 0.2832, 0.9847, 0.7401], ["Ca", 0.0625, 0.5579, 0.7416], ["Ca", 0.9282, 0.0035, 0.6219], ["O", 0.8669, 0.8728, 0.7579], ["Ca", 0.5982, 0.9114, 0.6258], ["Ca", 0.8332, 0.4789, 0.9458], ["Ca", 0.2519, 0.6103, 0.6689], ["O", 0.9303, 0.6403, 0.7264], ["O", 0.5341, 0.2506, 0.7901], ["O", 0.8572, 0.1807, 0.5608], ["Ca", 0.4145, 0.3177, 0.7065], ["O", 0.0574, 0.3774, 0.6625], ["O", 0.3227, 0.1425, 0.5594], ["Ca", 0.5188, 0.1021, 0.6995], ["Ca", 0.0482, 0.3199, 0.5815], ["Al", 0.5089, 0.1746, 0.9526], ["Ca", 0.0099, 0.7756, 0.7642], ["Al", 0.8032, 0.8013, 0.6687], ["O", 0.9296, 0.651, 0.5935], ["O", 0.8392, 0.7439, 0.5584], ["O", 0.8549, 0.6693, 0.9635], ["Ca", 0.3865, 0.9854, 0.5799], ["Al", 0.992, 0.382, 0.6322], ["O", 0.9229, 0.5307, 0.7775], ["Ca", 0.7644, 0.4423, 0.7063], ["Ca", 0.5412, 0.1752, 0.8285], ["O", 0.4659, 0.4825, 0.9652], ["Al", 0.2156, 0.0751, 0.6187], ["O", 0.9827, 0.2017, 0.9258], ["O", 0.3381, 0.6516, 0.966], ["O", 0.6373, 0.3449, 0.5634], ["O", 0.3792, 0.827, 0.6076], ["Ca", 0.5473, 0.0026, 0.8934], ["Ca", 0.4082, 0.6296, 0.5937], ["Al", 0.1747, 0.1509, 0.568], ["O", 0.078, 0.9172, 0.606], ["O", 0.3857, 0.1026, 0.6196], ["O", 0.6095, 0.5018, 0.7294], ["O", 0.6924, 0.925, 0.9105], ["Ca", 0.6007, 0.2565, 0.6421], ["O", 0.8263, 0.1482, 0.7575], ["O", 0.1164, 0.9965, 0.9106], ["Ca", 0.8565, 0.0148, 0.7889], ["Ca", 0.6807, 0.434, 0.764], ["O", 0.3403, 0.1424, 0.9633], ["Ca", 0.9155, 0.0462, 0.8889], ["O", 0.6477, 0.1195, 0.8593], ["O", 0.4459, 0.9953, 0.7393], ["Ca", 0.1585, 0.664, 0.5854], ["Ca", 0.1827, 0.6356, 0.9358], ["O", 0.4638, 0.7328, 0.6516], ["Ca", 0.7882, 0.7175, 0.7225], ["O", 0.37, 0.8693, 0.6924], ["O", 0.2564, 0.6163, 0.7153], ["Ca", 0.7432, 0.9561, 0.5652], ["Ca", 0.7259, 0.0496, 0.9454], ["Al", 0.8097, 0.2301, 0.7294], ["O", 0.2036, 0.7979, 0.7387], ["O", 0.5226, 0.5512, 0.5627], ["O", 0.9335, 0.2093, 0.6215], ["O", 0.0081, 0.9986, 0.9662], ["O", 0.0807, 0.1742, 0.7938], ["O", 0.3176, 0.6631, 0.5606], ["Ca", 0.1123, 0.7773, 0.6971], ["Ca", 0.1129, 0.3853, 0.8963], ["O", 0.6467, 0.3234, 0.9658], ["Ca", 0.777, 0.9668, 0.7292], ["O", 0.7198, 0.8549, 0.6009], ["O", 0.3388, 0.4306, 0.6789], ["O", 0.5543, 0.986, 0.5586], ["O", 0.989, 0.4427, 0.9227], ["Ca", 0.8431, 0.1675, 0.6692], ["O", 0.9443, 0.8295, 0.6878], ["O", 0.8632, 0.0386, 0.847], ["Ca", 0.9517, 0.6612, 0.6346], ["O", 0.9361, 0.3081, 0.8349], ["O", 0.8576, 0.2245, 0.9686], ["O", 0.5171, 0.0269, 0.9649], ["O", 0.66, 0.7224, 0.6901], ["O", 0.2021, 0.3118, 0.5569], ["O", 0.9928, 0.1296, 0.7124], ["Ca", 0.5801, 0.8748, 0.6831], ["O", 0.3534, 0.8225, 0.9155], ["O", 0.1366, 0.7216, 0.6583], ["O", 0.1592, 0.3465, 0.9658], ["O", 0.0229, 0.5005, 0.9671], ["O", 0.5303, 0.808, 0.729], ["O", 0.2009, 0.2008, 0.5998], ["O", 0.1457, 0.4853, 0.6137], ["O", 0.2657, 0.0682, 0.7132], ["Al", 0.322, 0.4898, 0.9554], ["Ca", 0.1509, 0.159, 0.9411], ["Ca", 0.4472, 0.5797, 0.7213], ["Ca", 0.0923, 0.0546, 0.6861], ["Al", 0.3682, 0.8075, 0.7237], ["Ca", 0.1134, 0.1527, 0.7484], ["O", 0.1329, 0.2274, 0.8759], ["O", 0.597, 0.0641, 0.656], ["Ca", 0.0752, 0.2145, 0.8351], ["Ca", 0.2785, 0.9612, 0.9294], ["Ca", 0.2973, 0.1716, 0.7961], ["Ca", 0.7059, 0.6494, 0.5943], ["Ca", 0.4506, 0.3479, 0.582], ["Ca", 0.5954, 0.1077, 0.7693], ["O", 0.0099, 0.4824, 0.561], ["O", 0.2038, 0.0122, 0.7659], ["O", 0.8464, 0.4095, 0.6302], ["O", 0.1526, 0.1067, 0.6466], ["Ca", 0.3451, 0.8984, 0.6449], ["O", 0.711, 0.1121, 0.8079], ["Ca", 0.5357, 0.572, 0.6552], ["O", 0.4686, 0.4783, 0.6166], ["O", 0.6759, 0.8452, 0.9634], ["Ca", 0.8265, 0.4137, 0.5842]]}, "structure_after_r2scan": {"lattice_angstrom": [[9.567, 5.524, 0.0], [-9.567, 5.524, 0.0], [0.0, 0.0, 53.425]], "sites_fractional": [["Ga", 0.0028, 0.4987, 0.5269], ["Ga", 0.1644, 0.8291, 0.5264], ["Ga", 0.994, 0.9993, 0.5249], ["Ga", 0.1765, 0.3325, 0.5237], ["Ga", 0.3272, 0.6622, 0.5268], ["Ga", 0.3323, 0.1588, 0.5243], ["Ga", 0.501, 0.5075, 0.5276], ["Ga", 0.6618, 0.8289, 0.5176], ["Ga", 0.5098, 0.9995, 0.5264], ["Ga", 0.6588, 0.3358, 0.5284], ["Ga", 0.8358, 0.6726, 0.5268], ["Ga", 0.8335, 0.1799, 0.5252], ["N", 0.1638, 0.6656, 0.5132], ["N", 0.3367, 0.9933, 0.5141], ["N", 0.1651, 0.1597, 0.5121], ["N", 0.3371, 0.5032, 0.5129], ["N", 0.4948, 0.828, 0.5124], ["N", 0.4945, 0.3351, 0.5143], ["N", 0.6692, 0.6657, 0.5126], ["N", 0.8278, 0.0028, 0.5136], ["N", 0.6648, 0.1735, 0.5133], ["N", 0.8322, 0.5012, 0.5154], ["N", 0.0019, 0.8368, 0.5134], ["N", 0.0074, 0.3347, 0.513], ["Ga", 0.1659, 0.6662, 0.4772], ["Ga", 0.3334, 0.9983, 0.4773], ["Ga", 0.167, 0.166, 0.4763], ["Ga", 0.3345, 0.5011, 0.4769], ["Ga", 0.4964, 0.8325, 0.476], ["Ga", 0.4998, 0.3339, 0.4776], ["Ga", 0.6669, 0.6636, 0.476], ["Ga", 0.8347, 0.0027, 0.4762], ["Ga", 0.6658, 0.1683, 0.4772], ["Ga", 0.8331, 0.4995, 0.4782], ["Ga", 0.0008, 0.8335, 0.4771], ["Ga", 0.0017, 0.3346, 0.4768], ["N", 0.0, 0.5, 0.4646], ["N", 0.1667, 0.8333, 0.4646], ["N", 0.0, 0.0, 0.4646], ["N", 0.1667, 0.3333, 0.4646], ["N", 0.3333, 0.6667, 0.4646], ["N", 0.3333, 0.1667, 0.4646], ["N", 0.5, 0.5, 0.4646], ["N", 0.6667, 0.8333, 0.4646], ["N", 0.5, 0.0, 0.4646], ["N", 0.6667, 0.3333, 0.4646], ["N", 0.8333, 0.6667, 0.4646], ["N", 0.8333, 0.1667, 0.4646], ["Ga", 0.0, 0.5, 0.428], ["Ga", 0.1667, 0.8333, 0.428], ["Ga", 0.0, 0.0, 0.428], ["Ga", 0.1667, 0.3333, 0.428], ["Ga", 0.3333, 0.6667, 0.428], ["Ga", 0.3333, 0.1667, 0.428], ["Ga", 0.5, 0.5, 0.428], ["Ga", 0.6667, 0.8333, 0.428], ["Ga", 0.5, 0.0, 0.428], ["Ga", 0.6667, 0.3333, 0.428], ["Ga", 0.8333, 0.6667, 0.428], ["Ga", 0.8333, 0.1667, 0.428], ["N", 0.1667, 0.6667, 0.416], ["N", 0.3333, 1.0, 0.416], ["N", 0.1667, 0.1667, 0.416], ["N", 0.3333, 0.5, 0.416], ["N", 0.5, 0.8333, 0.416], ["N", 0.5, 0.3333, 0.416], ["N", 0.6667, 0.6667, 0.416], ["N", 0.8333, 1.0, 0.416], ["N", 0.6667, 0.1667, 0.416], ["N", 0.8333, 0.5, 0.416], ["N", 0.0, 0.8333, 0.416], ["N", 1.0, 0.3333, 0.416], ["Ga", 0.1667, 0.6667, 0.3793], ["Ga", 0.3333, 1.0, 0.3793], ["Ga", 0.1667, 0.1667, 0.3793], ["Ga", 0.3333, 0.5, 0.3793], ["Ga", 0.5, 0.8333, 0.3793], ["Ga", 0.5, 0.3333, 0.3793], ["Ga", 0.6667, 0.6667, 0.3793], ["Ga", 0.8333, 1.0, 0.3793], ["Ga", 0.6667, 0.1667, 0.3793], ["Ga", 0.8333, 0.5, 0.3793], ["Ga", 0.0, 0.8333, 0.3793], ["Ga", 1.0, 0.3333, 0.3793], ["N", 0.0, 0.5, 0.3674], ["N", 0.1667, 0.8333, 0.3674], ["N", 0.0, 0.0, 0.3674], ["N", 0.1667, 0.3333, 0.3674], ["N", 0.3333, 0.6667, 0.3674], ["N", 0.3333, 0.1667, 0.3674], ["N", 0.5, 0.5, 0.3674], ["N", 0.6667, 0.8333, 0.3674], ["N", 0.5, 0.0, 0.3674], ["N", 0.6667, 0.3333, 0.3674], ["N", 0.8333, 0.6667, 0.3674], ["N", 0.8333, 0.1667, 0.3674], ["Ga", 0.0, 0.5, 0.3307], ["Ga", 0.1667, 0.8333, 0.3307], ["Ga", 0.0, 0.0, 0.3307], ["Ga", 0.1667, 0.3333, 0.3307], ["Ga", 0.3333, 0.6667, 0.3307], ["Ga", 0.3333, 0.1667, 0.3307], ["Ga", 0.5, 0.5, 0.3307], ["Ga", 0.6667, 0.8333, 0.3307], ["Ga", 0.5, 0.0, 0.3307], ["Ga", 0.6667, 0.3333, 0.3307], ["Ga", 0.8333, 0.6667, 0.3307], ["Ga", 0.8333, 0.1667, 0.3307], ["N", 0.1667, 0.6667, 0.3187], ["N", 0.3333, 1.0, 0.3187], ["N", 0.1667, 0.1667, 0.3187], ["N", 0.3333, 0.5, 0.3187], ["N", 0.5, 0.8333, 0.3187], ["N", 0.5, 0.3333, 0.3187], ["N", 0.6667, 0.6667, 0.3187], ["N", 0.8333, 1.0, 0.3187], ["N", 0.6667, 0.1667, 0.3187], ["N", 0.8333, 0.5, 0.3187], ["N", 0.0, 0.8333, 0.3187], ["N", 1.0, 0.3333, 0.3187], ["H", 0.3333, 1.0, 0.2997], ["H", 0.1667, 0.1667, 0.2997], ["H", 0.3333, 0.5, 0.2997], ["H", 0.5, 0.8333, 0.2997], ["H", 0.6667, 0.6667, 0.2997], ["H", 0.6667, 0.1667, 0.2997], ["H", 0.8333, 0.5, 0.2997], ["H", 0.0, 0.8333, 0.2997], ["H", 1.0, 0.3333, 0.2997], ["Ga", 0.0024, 0.4987, 0.0005], ["Ga", 0.1658, 0.8345, 0.0073], ["Ga", 0.9996, 0.0017, 0.0001], ["Ga", 0.1648, 0.3339, 0.0016], ["Ga", 0.3369, 0.668, 1.0], ["Ga", 0.3321, 0.1659, 0.9985], ["Ga", 0.4995, 0.498, 0.9983], ["Ga", 0.669, 0.8334, 0.997], ["Ga", 0.5039, 0.0013, 0.9988], ["Ga", 0.6637, 0.3305, 0.9999], ["Ga", 0.8355, 0.6652, 0.9976], ["Ga", 0.8363, 0.1745, 0.0018], ["N", 0.1695, 0.6683, 0.0122], ["N", 0.3358, 0.0012, 0.0118], ["N", 0.1689, 0.168, 0.0117], ["N", 0.3339, 0.5005, 0.0122], ["N", 0.5032, 0.835, 0.0109], ["N", 0.4974, 0.3317, 0.0116], ["N", 0.6685, 0.6662, 0.0102], ["N", 0.8322, 0.0018, 0.0115], ["N", 0.6651, 0.1666, 0.0126], ["N", 0.8332, 0.4985, 0.0111], ["N", 0.9974, 0.8323, 0.0124], ["N", 0.0036, 0.3364, 0.0139], ["Ga", 0.1673, 0.6648, 0.0494], ["Ga", 0.3364, 0.0028, 0.0491], ["Ga", 0.1675, 0.1671, 0.0484], ["Ga", 0.334, 0.4999, 0.0485], ["Ga", 0.5015, 0.8341, 0.0478], ["Ga", 0.4997, 0.3338, 0.0481], ["Ga", 0.6666, 0.6667, 0.0473], ["Ga", 0.8322, 0.9997, 0.0481], ["Ga", 0.6664, 0.167, 0.0487], ["Ga", 0.8327, 0.4998, 0.048], ["Ga", 0.9969, 0.8327, 0.0493], ["Ga", 0.0005, 0.3335, 0.0496], ["N", 0.0, 0.5, 0.0606], ["N", 0.1667, 0.8333, 0.0606], ["N", 0.0, 0.0, 0.0606], ["N", 0.1667, 0.3333, 0.0606], ["N", 0.3333, 0.6667, 0.0606], ["N", 0.3333, 0.1667, 0.0606], ["N", 0.5, 0.5, 0.0606], ["N", 0.6667, 0.8333, 0.0606], ["N", 0.5, 0.0, 0.0606], ["N", 0.6667, 0.3333, 0.0606], ["N", 0.8333, 0.6667, 0.0606], ["N", 0.8333, 0.1667, 0.0606], ["Ga", 0.0, 0.5, 0.0972], ["Ga", 0.1667, 0.8333, 0.0972], ["Ga", 0.0, 0.0, 0.0972], ["Ga", 0.1667, 0.3333, 0.0972], ["Ga", 0.3333, 0.6667, 0.0972], ["Ga", 0.3333, 0.1667, 0.0972], ["Ga", 0.5, 0.5, 0.0972], ["Ga", 0.6667, 0.8333, 0.0972], ["Ga", 0.5, 0.0, 0.0972], ["Ga", 0.6667, 0.3333, 0.0972], ["Ga", 0.8333, 0.6667, 0.0972], ["Ga", 0.8333, 0.1667, 0.0972], ["N", 0.1667, 0.6667, 0.1092], ["N", 0.3333, 1.0, 0.1092], ["N", 0.1667, 0.1667, 0.1092], ["N", 0.3333, 0.5, 0.1092], ["N", 0.5, 0.8333, 0.1092], ["N", 0.5, 0.3333, 0.1092], ["N", 0.6667, 0.6667, 0.1092], ["N", 0.8333, 1.0, 0.1092], ["N", 0.6667, 0.1667, 0.1092], ["N", 0.8333, 0.5, 0.1092], ["N", 0.0, 0.8333, 0.1092], ["N", 1.0, 0.3333, 0.1092], ["Ga", 0.1667, 0.6667, 0.1458], ["Ga", 0.3333, 1.0, 0.1458], ["Ga", 0.1667, 0.1667, 0.1458], ["Ga", 0.3333, 0.5, 0.1458], ["Ga", 0.5, 0.8333, 0.1458], ["Ga", 0.5, 0.3333, 0.1458], ["Ga", 0.6667, 0.6667, 0.1458], ["Ga", 0.8333, 1.0, 0.1458], ["Ga", 0.6667, 0.1667, 0.1458], ["Ga", 0.8333, 0.5, 0.1458], ["Ga", 0.0, 0.8333, 0.1458], ["Ga", 1.0, 0.3333, 0.1458], ["N", 0.0, 0.5, 0.1578], ["N", 0.1667, 0.8333, 0.1578], ["N", 0.0, 0.0, 0.1578], ["N", 0.1667, 0.3333, 0.1578], ["N", 0.3333, 0.6667, 0.1578], ["N", 0.3333, 0.1667, 0.1578], ["N", 0.5, 0.5, 0.1578], ["N", 0.6667, 0.8333, 0.1578], ["N", 0.5, 0.0, 0.1578], ["N", 0.6667, 0.3333, 0.1578], ["N", 0.8333, 0.6667, 0.1578], ["N", 0.8333, 0.1667, 0.1578], ["Ga", 0.0, 0.5, 0.1945], ["Ga", 0.1667, 0.8333, 0.1945], ["Ga", 0.0, 0.0, 0.1945], ["Ga", 0.1667, 0.3333, 0.1945], ["Ga", 0.3333, 0.6667, 0.1945], ["Ga", 0.3333, 0.1667, 0.1945], ["Ga", 0.5, 0.5, 0.1945], ["Ga", 0.6667, 0.8333, 0.1945], ["Ga", 0.5, 0.0, 0.1945], ["Ga", 0.6667, 0.3333, 0.1945], ["Ga", 0.8333, 0.6667, 0.1945], ["Ga", 0.8333, 0.1667, 0.1945], ["N", 0.1667, 0.6667, 0.2064], ["N", 0.3333, 1.0, 0.2064], ["N", 0.1667, 0.1667, 0.2064], ["N", 0.3333, 0.5, 0.2064], ["N", 0.5, 0.8333, 0.2064], ["N", 0.5, 0.3333, 0.2064], ["N", 0.6667, 0.6667, 0.2064], ["N", 0.8333, 1.0, 0.2064], ["N", 0.6667, 0.1667, 0.2064], ["N", 0.8333, 0.5, 0.2064], ["N", 0.0, 0.8333, 0.2064], ["N", 1.0, 0.3333, 0.2064], ["H", 0.3333, 1.0, 0.2255], ["H", 0.1667, 0.1667, 0.2255], ["H", 0.3333, 0.5, 0.2255], ["H", 0.5, 0.8333, 0.2255], ["H", 0.6667, 0.6667, 0.2255], ["H", 0.6667, 0.1667, 0.2255], ["H", 0.8333, 0.5, 0.2255], ["H", 0.0, 0.8333, 0.2255], ["H", 1.0, 0.3333, 0.2255], ["O", 0.6656, 0.0494, 0.7097], ["O", 0.2896, 0.5051, 0.9235], ["O", 0.8915, 0.3294, 0.7141], ["O", 0.2908, 0.1107, 0.8383], ["O", 0.7723, 0.9202, 0.6591], ["O", 0.1459, 0.8111, 0.5616], ["O", 0.4713, 0.1358, 0.9203], ["Al", 0.9943, 0.7748, 0.5787], ["Ca", 0.8669, 0.8406, 0.9426], ["O", 0.7444, 0.6578, 0.6434], ["Ca", 0.8679, 0.3009, 0.7929], ["O", 0.2263, 0.306, 0.7331], ["Al", 0.9938, 0.3312, 0.9492], ["O", 0.5353, 0.2665, 0.6818], ["O", 0.6512, 0.2436, 0.7409], ["O", 0.9891, 0.0306, 0.5594], ["Al", 0.7518, 0.1182, 0.8386], ["Ca", 0.2043, 0.3118, 0.6357], ["Ca", 0.4943, 0.7542, 0.9315], ["Ca", 0.0896, 0.3218, 0.7031], ["Ca", 0.2208, 0.0979, 0.8766], ["Al", 0.2378, 0.9419, 0.7404], ["Ca", 0.0132, 0.5128, 0.7399], ["Ca", 0.896, 0.9593, 0.6223], ["O", 0.8227, 0.831, 0.7593], ["Ca", 0.5779, 0.8797, 0.6292], ["Ca", 0.8294, 0.4745, 0.946], ["Ca", 0.2083, 0.5621, 0.6682], ["O", 0.8848, 0.5964, 0.7252], ["O", 0.4887, 0.216, 0.7902], ["O", 0.8353, 0.2034, 0.5587], ["Ca", 0.3697, 0.2751, 0.7059], ["O", 0.0048, 0.3013, 0.6597], ["O", 0.3048, 0.1215, 0.5589], ["Ca", 0.4694, 0.0552, 0.7002], ["Ca", 0.0385, 0.3045, 0.5781], ["Al", 0.5003, 0.1715, 0.9524], ["Ca", 0.9662, 0.7327, 0.7643], ["Al", 0.7689, 0.7658, 0.6691], ["O", 0.9217, 0.6176, 0.5967], ["O", 0.8481, 0.7289, 0.5596], ["O", 0.861, 0.6686, 0.9635], ["Ca", 0.3667, 0.9614, 0.5809], ["Al", 0.9341, 0.3059, 0.6299], ["O", 0.8814, 0.4935, 0.7767], ["Ca", 0.7149, 0.3962, 0.7072], ["Ca", 0.508, 0.1568, 0.829], ["O", 0.4638, 0.4819, 0.9647], ["Al", 0.1904, 0.0489, 0.6185], ["O", 0.9728, 0.194, 0.9266], ["O", 0.3342, 0.6498, 0.9655], ["O", 0.6301, 0.3452, 0.5624], ["O", 0.3668, 0.8034, 0.6079], ["Ca", 0.5257, 0.0022, 0.8939], ["Ca", 0.4396, 0.6467, 0.5894], ["Al", 0.1615, 0.1378, 0.5681], ["O", 0.0558, 0.9014, 0.603], ["O", 0.3531, 0.0612, 0.6213], ["O", 0.5643, 0.4594, 0.7294], ["O", 0.6719, 0.9294, 0.9095], ["Ca", 0.5612, 0.208, 0.643], ["O", 0.7922, 0.1108, 0.7586], ["O", 0.0918, 0.9745, 0.9132], ["Ca", 0.8183, 0.9796, 0.7908], ["Ca", 0.6381, 0.3989, 0.7645], ["O", 0.3334, 0.1397, 0.9638], ["Ca", 0.8807, 0.0346, 0.8878], ["O", 0.6232, 0.1101, 0.8591], ["O", 0.4005, 0.9531, 0.7407], ["Ca", 0.153, 0.6327, 0.5881], ["Ca", 0.1751, 0.6274, 0.9351], ["O", 0.4217, 0.6941, 0.6528], ["Ca", 0.7469, 0.6775, 0.7223], ["O", 0.3246, 0.8244, 0.6935], ["O", 0.2069, 0.5688, 0.7151], ["Ca", 0.745, 0.9951, 0.5732], ["Ca", 0.7275, 0.0491, 0.9452], ["Al", 0.7666, 0.1866, 0.7307], ["O", 0.1572, 0.7539, 0.739], ["O", 0.5253, 0.5478, 0.5611], ["O", 0.8746, 0.148, 0.6121], ["O", 0.0095, 0.998, 0.9668], ["O", 0.043, 0.1379, 0.7942], ["O", 0.3111, 0.6525, 0.56], ["Ca", 0.0736, 0.7399, 0.6965], ["Ca", 0.1023, 0.3704, 0.897], ["O", 0.6405, 0.3203, 0.9653], ["Ca", 0.7211, 0.9162, 0.732], ["O", 0.6808, 0.8171, 0.6003], ["O", 0.2996, 0.3953, 0.6783], ["O", 0.5434, 0.9808, 0.5591], ["O", 0.9806, 0.4339, 0.9224], ["Ca", 0.8009, 0.1211, 0.6755], ["O", 0.9099, 0.7968, 0.688], ["O", 0.83, 0.0165, 0.8464], ["Ca", 0.9016, 0.5867, 0.6374], ["O", 0.9056, 0.2834, 0.8331], ["O", 0.8518, 0.2245, 0.9688], ["O", 0.513, 0.0247, 0.9643], ["O", 0.6238, 0.685, 0.6899], ["O", 0.2122, 0.3099, 0.5569], ["O", 0.9388, 0.0845, 0.7113], ["Ca", 0.5324, 0.8282, 0.685], ["O", 0.3378, 0.8186, 0.916], ["O", 0.0982, 0.6775, 0.6581], ["O", 0.1561, 0.344, 0.9656], ["O", 0.0208, 0.4984, 0.9668], ["O", 0.4789, 0.7576, 0.7303], ["O", 0.1946, 0.1854, 0.5998], ["O", 0.0892, 0.4304, 0.614], ["O", 0.222, 0.0241, 0.7129], ["Al", 0.319, 0.4879, 0.9551], ["Ca", 0.1454, 0.1561, 0.9411], ["Ca", 0.3976, 0.5321, 0.722], ["Ca", 0.053, 0.0207, 0.6853], ["Al", 0.3192, 0.7603, 0.7247], ["Ca", 0.0604, 0.1059, 0.7479], ["O", 0.1033, 0.2042, 0.8755], ["O", 0.5565, 0.0196, 0.6589], ["Ca", 0.0448, 0.1936, 0.8346], ["Ca", 0.2634, 0.953, 0.9319], ["Ca", 0.2504, 0.1268, 0.7962], ["Ca", 0.697, 0.6253, 0.5931], ["Ca", 0.4331, 0.3398, 0.5798], ["Ca", 0.5507, 0.0715, 0.7701], ["O", 0.0079, 0.4802, 0.5604], ["O", 0.1557, 0.9694, 0.7658], ["O", 0.7958, 0.3449, 0.6303], ["O", 0.1157, 0.0737, 0.6455], ["Ca", 0.3113, 0.8553, 0.6452], ["O", 0.6722, 0.084, 0.8081], ["Ca", 0.5025, 0.5397, 0.6543], ["O", 0.452, 0.4648, 0.6147], ["O", 0.6787, 0.8442, 0.9625], ["Ca", 0.8113, 0.3761, 0.5825]]}, "definitions": "The barrier for holes is the channel's valence edge less the insulator's, and that for electrons is the insulator's conduction edge less the channel's. By our own rule, the glass's valence edge passes over one filled level for every 20 anions, which in oxides usually puts it 0.2 to 0.7 eV under the highest, and with nitrogen can put it further. Its conduction edge passes over up to as many empty levels that are spread over fewer than ten atoms.", "run_times": ["r²SCAN and HSE06 on the channel's crystal (4 atoms): 11 s on 16 vCPUs (Intel Xeon).", "melt, quench and vibrations of the glass with PET-MAD, 6 runs (105 atoms): 868 to 1,106 s each on 4 vCPUs (Intel Xeon).", "r²SCAN relaxation of the glass in the DFT code, 6 runs (105 atoms): 165 to 1,285 s each on 16 vCPUs (AMD EPYC, Intel Xeon).", "levels of the glass in the DFT code, once with HSE06 and twice with dielectric-dependent PBE0, 6 runs (105 atoms): 222 to 807 s each on 16 vCPUs (AMD EPYC, Intel Xeon).", "melt and quench of the insulator on the channel with PET-MAD, 10 runs (303 atoms): 1,253 to 3,545 s each on 16 vCPUs (AMD EPYC).", "r²SCAN relaxation of the stack in the DFT code, 10 runs (393 atoms): 460 to 1,473 s each on 16 vCPUs (AMD EPYC, Intel Xeon)."]}